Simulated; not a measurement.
{"series": "Capture at the (-1/-2) level of defects on a site of Zr in monoclinic ZrO₂", "what_changes": "the atom that is put in", "about": "These values are gathered from the members' own records, and the series may have further members that aren't given here. A pair of members is compared in the methods that have both. The methods disagree on it if two put it in opposite orders, each by more than any stated margin, and it's otherwise too close to tell if one is within that margin. Signs are counted likewise. A percentage is null where the mean size is within the margin. Agreement between methods doesn't show that they're right.", "quantities": [{"quantity": "the level above the valence band, in eV", "methods_and_checks": ["DFT, in supercells of 120 to 224 sites, with the screened hybrid HSE06, r²SCAN with 1/ε∞ of exact exchange (DD-r²SCAN), the middle-range hybrid HISS and plain r²SCAN. Each has its own band edges and its own curves, along the line between the two charges' minima. A small v is a vacancy. HSE06's levels passed their lab check, missing 55 measured ones, mostly in Si, Ge and GaN, by 0.13 eV on average (10% of the gap), while HISS's and r²SCAN's failed it. HSE06's differences within a host missed by 0.14 eV, nearly their own mean size, its only three in oxides were about 0.4 eV too shallow, and no gate oxide or silicon nitride was checked."], "members": [{"member": "v_Zr", "note": "-2 is never the stable charge. Its own record has further notes.", "HSE06": 2.07, "DD-r²SCAN": 2.39, "HISS": 2.59, "r²SCAN": 1.25}, {"member": "Li_Zr", "note": "-2 is never the stable charge. Its own record has further notes.", "HSE06": 2.13, "HISS": 2.62, "r²SCAN": 1.17}, {"member": "Be_Zr", "note": "-1 is never the stable charge. Its own record has further notes. In Be_Zr(-1), Be has left its site. In Be_Zr(-2), Be has left its site.", "DD-r²SCAN": 1.36}, {"member": "Mg_Zr", "note": "-1 is never the stable charge."}, {"member": "Si_Zr", "note": "Its own record has further notes. It's outside the gap in r²SCAN.", "HSE06": 4.86, "DD-r²SCAN": 5.46, "HISS": 5.68, "r²SCAN": 4.2}, {"member": "Ca_Zr", "note": "-1 is never the stable charge. Its own record has further notes.", "HSE06": 0.88, "DD-r²SCAN": 1.31, "HISS": 1.45}, {"member": "Ti_Zr", "note": "It's outside the gap in r²SCAN.", "HSE06": 5.14, "DD-r²SCAN": 5.45, "HISS": 5.72, "r²SCAN": 4.24}, {"member": "V_Zr", "HSE06": 4.48, "DD-r²SCAN": 4.76, "HISS": 4.93, "r²SCAN": 3.8}, {"member": "Cr_Zr", "note": "Its own record has further notes.", "HSE06": 4.37, "DD-r²SCAN": 4.83, "HISS": 4.8, "r²SCAN": 3.97}, {"member": "Mn_Zr", "note": "Its own record has further notes.", "HSE06": 2.76, "DD-r²SCAN": 3.03, "HISS": 3.1, "r²SCAN": 2.39}, {"member": "Fe_Zr", "note": "Its own record has further notes.", "HSE06": 3.44, "DD-r²SCAN": 3.96, "HISS": 3.71, "r²SCAN": 3.05}, {"member": "Co_Zr", "HSE06": 2.08, "DD-r²SCAN": 2.42, "HISS": 2.32}, {"member": "Ni_Zr", "HSE06": 1.4, "DD-r²SCAN": 1.57}, {"member": "Cu_Zr", "note": "Its own record has further notes.", "HSE06": 1.41, "DD-r²SCAN": 1.67, "HISS": 1.67, "r²SCAN": 1.23}, {"member": "Zn_Zr", "note": "-1 is never the stable charge.", "r²SCAN": 0.41}, {"member": "Ge_Zr", "note": "-1 is never the stable charge.", "HSE06": 3.5, "DD-r²SCAN": 4.0, "HISS": 4.17, "r²SCAN": 2.83}, {"member": "Sr_Zr", "note": "-1 is never the stable charge.", "HSE06": 1.08, "HISS": 1.54}, {"member": "Tc_Zr", "note": "Its own record has further notes.", "HSE06": 4.77, "DD-r²SCAN": 5.2, "HISS": 5.42, "r²SCAN": 3.98}, {"member": "Ru_Zr", "HSE06": 4.0, "DD-r²SCAN": 4.43, "HISS": 4.6, "r²SCAN": 3.31}, {"member": "Rh_Zr", "note": "-2 is never the stable charge.", "HSE06": 4.02, "DD-r²SCAN": 4.31, "HISS": 4.49, "r²SCAN": 3.37}, {"member": "Ag_Zr", "HSE06": 2.05, "DD-r²SCAN": 2.31, "HISS": 2.4, "r²SCAN": 1.55}, {"member": "Cd_Zr", "note": "-1 is never the stable charge. Its own record has further notes.", "HSE06": 1.07, "HISS": 1.59}, {"member": "Sn_Zr", "note": "-1 is never the stable charge.", "HSE06": 4.11, "DD-r²SCAN": 4.61, "HISS": 4.81, "r²SCAN": 3.49}, {"member": "Ba_Zr", "note": "-1 is never the stable charge.", "HISS": 1.94}, {"member": "Os_Zr", "note": "Its own record has further notes.", "HSE06": 4.41, "DD-r²SCAN": 4.9, "HISS": 5.23, "r²SCAN": 3.62}, {"member": "Ir_Zr", "note": "-2 is never the stable charge. Its own record has further notes.", "HSE06": 4.5, "DD-r²SCAN": 4.81, "HISS": 5.19, "r²SCAN": 3.69}, {"member": "Au_Zr", "HSE06": 3.31, "DD-r²SCAN": 3.61, "HISS": 3.86, "r²SCAN": 2.64}, {"member": "Hg_Zr", "note": "-1 is never the stable charge.", "HSE06": 1.35, "DD-r²SCAN": 1.69, "HISS": 1.78}, {"member": "Pb_Zr", "note": "-1 is never the stable charge.", "HSE06": 2.87, "DD-r²SCAN": 3.27, "HISS": 3.46, "r²SCAN": 2.22}]}, {"quantity": "the mean of the two charges' relaxation energies, in eV", "methods_and_checks": ["DFT, in supercells of 120 to 224 sites, with the screened hybrid HSE06, r²SCAN with 1/ε∞ of exact exchange (DD-r²SCAN), the middle-range hybrid HISS and plain r²SCAN. Each has its own band edges and its own curves, along the line between the two charges' minima. A small v is a vacancy. These missed their lab check: 20 in HSE06, mostly in GaN, were too large by 0.17 eV on average (53% of their mean), as an offset and not a factor, though changes within a host were good to 28%."], "members": [{"member": "v_Zr", "note": "-2 is never the stable charge. Its own record has further notes. r²SCAN's rests on an extended curve.", "HSE06": 1.57, "HISS": 1.72, "r²SCAN": 1.31}, {"member": "Li_Zr", "note": "-2 is never the stable charge. Its own record has further notes. HSE06's, DD-r²SCAN's, HISS's and r²SCAN's rest on an extended curve. In r²SCAN the relaxation energy of Li_Zr(-1) is from a calculated point that the curves leave out, where the carrier has partly spread.", "HSE06": 3.51, "DD-r²SCAN": 3.62, "HISS": 4.14}, {"member": "Be_Zr", "note": "-1 is never the stable charge. Its own record has further notes. In Be_Zr(-1), Be has left its site. In Be_Zr(-2), Be has left its site. HSE06's, DD-r²SCAN's and r²SCAN's rest on an extended curve."}, {"member": "Mg_Zr", "note": "-1 is never the stable charge. HSE06's, DD-r²SCAN's and r²SCAN's rest on an extended curve.", "HSE06": 1.28, "DD-r²SCAN": 1.4, "HISS": 1.54}, {"member": "Si_Zr", "note": "Its own record has further notes.", "DD-r²SCAN": 1.08, "HISS": 1.2, "r²SCAN": 0.81}, {"member": "Ca_Zr", "note": "-1 is never the stable charge. Its own record has further notes. HSE06's, DD-r²SCAN's, HISS's and r²SCAN's rest on an extended curve.", "HSE06": 1.26, "DD-r²SCAN": 1.31}, {"member": "Ti_Zr", "note": "HSE06's, DD-r²SCAN's and r²SCAN's rest on an extended curve.", "HISS": 0.99}, {"member": "V_Zr", "note": "r²SCAN's rests on an extended curve.", "HSE06": 1.06, "HISS": 1.17}, {"member": "Cr_Zr", "note": "Its own record has further notes. r²SCAN's rests on an extended curve.", "HSE06": 1.67, "DD-r²SCAN": 1.72, "HISS": 1.84}, {"member": "Mn_Zr", "note": "Its own record has further notes.", "DD-r²SCAN": 1.54, "HISS": 1.69}, {"member": "Fe_Zr", "note": "Its own record has further notes."}, {"member": "Co_Zr", "HSE06": 0.98, "DD-r²SCAN": 1.02, "r²SCAN": 0.82}, {"member": "Ni_Zr", "DD-r²SCAN": 1.12}, {"member": "Cu_Zr", "note": "Its own record has further notes.", "HSE06": 1.12, "r²SCAN": 0.92}, {"member": "Zn_Zr", "note": "-1 is never the stable charge. HSE06's and r²SCAN's rest on an extended curve.", "HSE06": 1.28, "DD-r²SCAN": 1.32}, {"member": "Ge_Zr", "note": "-1 is never the stable charge.", "HISS": 1.27, "r²SCAN": 1.02}, {"member": "Sr_Zr", "note": "-1 is never the stable charge. HSE06's, DD-r²SCAN's and r²SCAN's rest on an extended curve."}, {"member": "Tc_Zr", "note": "Its own record has further notes.", "r²SCAN": 0.64}, {"member": "Ru_Zr", "HISS": 0.96}, {"member": "Rh_Zr", "note": "-2 is never the stable charge.", "HISS": 1.45, "r²SCAN": 1.15}, {"member": "Ag_Zr", "HSE06": 1.19, "DD-r²SCAN": 1.22, "HISS": 1.36, "r²SCAN": 1.01}, {"member": "Cd_Zr", "note": "-1 is never the stable charge. Its own record has further notes. r²SCAN's rests on an extended curve.", "DD-r²SCAN": 1.2, "HISS": 1.35}, {"member": "Sn_Zr", "note": "-1 is never the stable charge.", "HSE06": 1.08, "DD-r²SCAN": 1.13}, {"member": "Ba_Zr", "note": "-1 is never the stable charge.", "HSE06": 1.43, "DD-r²SCAN": 1.49}, {"member": "Os_Zr", "note": "Its own record has further notes.", "DD-r²SCAN": 1.08, "HISS": 1.11}, {"member": "Ir_Zr", "note": "-2 is never the stable charge. Its own record has further notes. HSE06's, DD-r²SCAN's, HISS's and r²SCAN's rest on an extended curve.", "HSE06": 2.4, "DD-r²SCAN": 2.54, "HISS": 2.56}, {"member": "Au_Zr", "HSE06": 1.33}, {"member": "Hg_Zr", "note": "-1 is never the stable charge.", "HISS": 1.09}, {"member": "Pb_Zr", "note": "-1 is never the stable charge.", "HISS": 1.13}]}, {"quantity": "the classical barrier to capturing an electron, in eV, where the level is in the gap and the curves give one under 2.5", "methods_and_checks": ["DFT, in supercells of 120 to 224 sites, with the screened hybrid HSE06, r²SCAN with 1/ε∞ of exact exchange (DD-r²SCAN), the middle-range hybrid HISS and plain r²SCAN. Each has its own band edges and its own curves, along the line between the two charges' minima. A small v is a vacancy. These missed their lab check: half of 16 in HSE06 were 0.12 to 2.3 eV where the measured activation energy is under 0.09, so a high one doesn't show that the real capture is slow."], "members": [{"member": "v_Zr", "note": "-2 is never the stable charge. Its own record has further notes.", "DD-r²SCAN": 1.07}, {"member": "Li_Zr", "note": "-2 is never the stable charge. Its own record has further notes. HSE06's, DD-r²SCAN's, HISS's and r²SCAN's rest on an extended curve.", "HSE06": 0.09, "DD-r²SCAN": 0.02, "r²SCAN": 0.06}, {"member": "Be_Zr", "note": "-1 is never the stable charge. Its own record has further notes. In Be_Zr(-1), Be has left its site. In Be_Zr(-2), Be has left its site."}, {"member": "Mg_Zr", "note": "-1 is never the stable charge."}, {"member": "Si_Zr", "note": "Its own record has further notes.", "HSE06": 0.08, "DD-r²SCAN": 0.05}, {"member": "Ca_Zr", "note": "-1 is never the stable charge. Its own record has further notes."}, {"member": "Ti_Zr", "note": "DD-r²SCAN's rests on an extended curve.", "DD-r²SCAN": 0.02, "HISS": 0.08}, {"member": "V_Zr", "note": "DD-r²SCAN's and r²SCAN's rest on an extended curve.", "HSE06": 0.02, "DD-r²SCAN": 0.0, "HISS": 0.0, "r²SCAN": 0.09}, {"member": "Cr_Zr", "note": "Its own record has further notes. r²SCAN's rests on an extended curve.", "HSE06": 0.05, "DD-r²SCAN": 0.0, "HISS": 0.01}, {"member": "Mn_Zr", "note": "Its own record has further notes. DD-r²SCAN's and r²SCAN's rest on an extended curve.", "r²SCAN": 0.04}, {"member": "Fe_Zr", "note": "Its own record has further notes. HSE06's, DD-r²SCAN's, HISS's and r²SCAN's rest on an extended curve.", "r²SCAN": 0.04}, {"member": "Co_Zr", "note": "r²SCAN's rests on an extended curve."}, {"member": "Ni_Zr"}, {"member": "Cu_Zr", "note": "Its own record has further notes."}, {"member": "Zn_Zr", "note": "-1 is never the stable charge."}, {"member": "Ge_Zr", "note": "-1 is never the stable charge.", "r²SCAN": 0.04}, {"member": "Sr_Zr", "note": "-1 is never the stable charge."}, {"member": "Tc_Zr", "note": "Its own record has further notes.", "HSE06": 0.02, "DD-r²SCAN": 0.0, "HISS": 0.01, "r²SCAN": 0.08}, {"member": "Ru_Zr", "HSE06": 0.06, "r²SCAN": 0.0}, {"member": "Rh_Zr", "note": "-2 is never the stable charge. r²SCAN's rests on an extended curve.", "HSE06": 0.0, "DD-r²SCAN": 0.08, "HISS": 0.02, "r²SCAN": 0.02}, {"member": "Ag_Zr"}, {"member": "Cd_Zr", "note": "-1 is never the stable charge. Its own record has further notes."}, {"member": "Sn_Zr", "note": "-1 is never the stable charge. DD-r²SCAN's and HISS's rest on an extended curve.", "HSE06": 0.01, "DD-r²SCAN": 0.03, "HISS": 0.01, "r²SCAN": 0.02}, {"member": "Ba_Zr", "note": "-1 is never the stable charge."}, {"member": "Os_Zr", "note": "Its own record has further notes.", "HSE06": 0.0, "DD-r²SCAN": 0.01, "HISS": 0.0, "r²SCAN": 0.05}, {"member": "Ir_Zr", "note": "-2 is never the stable charge. Its own record has further notes. HSE06's, HISS's and r²SCAN's rest on an extended curve."}, {"member": "Au_Zr", "note": "r²SCAN's rests on an extended curve.", "HSE06": 0.09, "r²SCAN": 0.03}, {"member": "Hg_Zr", "note": "-1 is never the stable charge."}, {"member": "Pb_Zr", "note": "-1 is never the stable charge."}]}, {"quantity": "the classical barrier to capturing a hole, in eV, where the level is in the gap and the curves give one under 2.5", "methods_and_checks": ["DFT, in supercells of 120 to 224 sites, with the screened hybrid HSE06, r²SCAN with 1/ε∞ of exact exchange (DD-r²SCAN), the middle-range hybrid HISS and plain r²SCAN. Each has its own band edges and its own curves, along the line between the two charges' minima. A small v is a vacancy. These missed their lab check: half of 16 in HSE06 were 0.12 to 2.3 eV where the measured activation energy is under 0.09, so a high one doesn't show that the real capture is slow."], "members": [{"member": "v_Zr", "note": "-2 is never the stable charge. Its own record has further notes. HSE06's, DD-r²SCAN's, HISS's and r²SCAN's rest on an extended curve.", "HSE06": 0.07, "DD-r²SCAN": 0.15, "r²SCAN": 0.0}, {"member": "Li_Zr", "note": "-2 is never the stable charge. Its own record has further notes. HSE06's and r²SCAN's rest on an extended curve."}, {"member": "Be_Zr", "note": "-1 is never the stable charge. Its own record has further notes. In Be_Zr(-1), Be has left its site. In Be_Zr(-2), Be has left its site. HSE06's, DD-r²SCAN's, HISS's and r²SCAN's rest on an extended curve.", "HSE06": 0.01, "DD-r²SCAN": 0.0, "HISS": 0.0, "r²SCAN": 0.07}, {"member": "Mg_Zr", "note": "-1 is never the stable charge. HSE06's, DD-r²SCAN's, HISS's and r²SCAN's rest on an extended curve.", "HSE06": 0.0, "DD-r²SCAN": 0.01, "HISS": 0.0, "r²SCAN": 0.03}, {"member": "Si_Zr", "note": "Its own record has further notes. HSE06's is over 2.5."}, {"member": "Ca_Zr", "note": "-1 is never the stable charge. Its own record has further notes. HSE06's, DD-r²SCAN's, HISS's and r²SCAN's rest on an extended curve.", "HSE06": 0.02, "DD-r²SCAN": 0.0, "HISS": 0.0, "r²SCAN": 0.07}, {"member": "Ti_Zr", "note": "HSE06's is over 2.5."}, {"member": "V_Zr", "note": "HSE06's is over 2.5."}, {"member": "Cr_Zr", "note": "Its own record has further notes. HSE06's and r²SCAN's rest on an extended curve."}, {"member": "Mn_Zr", "note": "Its own record has further notes. HSE06's is not found, as the level stops moving."}, {"member": "Fe_Zr", "note": "Its own record has further notes."}, {"member": "Co_Zr", "note": "HSE06's, DD-r²SCAN's, HISS's and r²SCAN's rest on an extended curve."}, {"member": "Ni_Zr", "note": "HSE06's, DD-r²SCAN's and r²SCAN's rest on an extended curve.", "HSE06": 0.04, "HISS": 0.08, "r²SCAN": 0.03}, {"member": "Cu_Zr", "note": "Its own record has further notes.", "HSE06": 0.03, "DD-r²SCAN": 0.07, "HISS": 0.04, "r²SCAN": 0.04}, {"member": "Zn_Zr", "note": "-1 is never the stable charge. HSE06's, DD-r²SCAN's, HISS's and r²SCAN's rest on an extended curve.", "HSE06": 0.0, "DD-r²SCAN": 0.02, "HISS": 0.02, "r²SCAN": 0.03}, {"member": "Ge_Zr", "note": "-1 is never the stable charge."}, {"member": "Sr_Zr", "note": "-1 is never the stable charge. HSE06's, DD-r²SCAN's, HISS's and r²SCAN's rest on an extended curve.", "HSE06": 0.01, "DD-r²SCAN": 0.0, "HISS": 0.0, "r²SCAN": 0.08}, {"member": "Tc_Zr", "note": "Its own record has further notes. HSE06's is over 2.5."}, {"member": "Ru_Zr", "note": "HSE06's is over 2.5. r²SCAN's rests on an extended curve."}, {"member": "Rh_Zr", "note": "-2 is never the stable charge.", "HSE06": 1.78, "DD-r²SCAN": 2.08, "HISS": 2.05, "r²SCAN": 1.12}, {"member": "Ag_Zr"}, {"member": "Cd_Zr", "note": "-1 is never the stable charge. Its own record has further notes. HSE06's, DD-r²SCAN's, HISS's and r²SCAN's rest on an extended curve.", "HSE06": 0.0, "DD-r²SCAN": 0.03, "HISS": 0.03, "r²SCAN": 0.02}, {"member": "Sn_Zr", "note": "-1 is never the stable charge."}, {"member": "Ba_Zr", "note": "-1 is never the stable charge. HSE06's, DD-r²SCAN's and HISS's rest on an extended curve.", "HSE06": 0.02, "HISS": 0.06}, {"member": "Os_Zr", "note": "Its own record has further notes. HSE06's is over 2.5. r²SCAN's rests on an extended curve."}, {"member": "Ir_Zr", "note": "-2 is never the stable charge. Its own record has further notes. HSE06's, DD-r²SCAN's and HISS's rest on an extended curve."}, {"member": "Au_Zr"}, {"member": "Hg_Zr", "note": "-1 is never the stable charge. HSE06's, DD-r²SCAN's, HISS's and r²SCAN's rest on an extended curve.", "r²SCAN": 0.03}, {"member": "Pb_Zr", "note": "-1 is never the stable charge."}]}]}